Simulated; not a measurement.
{"property": "migration barrier of a dopant or an impurity", "host": "CoSi2", "host_structure": "fluorite-type", "guest": "Nb", "defect": "Nb on a site of Co, paired with a vacancy of Co", "definition": "The highest point of the lowest path that was found on which the guest can travel without end in at least one direction, counted from the defect's lowest form (a form is a relaxed local minimum). As for diffusion in equilibrium, the path needn't pass through that form, though a guest that starts there has to get out of it first. Only paths on which the vacancy stays within 5.2 Å of the guest's site count, so the path has any way that the vacancy needs round the guest as well as their exchange. At most one host atom may be on a site of another element, and it has to stay near the guest. It leaves out the energy to form the vacancy.", "method": "Plane-wave PAW DFT in our DFT code, on the host's r²SCAN lattice, with the supercell fixed and all atoms free. Forms were relaxed from many starts and joined by climbing-image elastic bands, in r²SCAN at 420 eV, in 96 sites with 2×2×2 k-points. In all it took 68 relaxations and 104 bands in r²SCAN. r²SCAN's barrier is from single points on the deciding structures, at 520 eV with 5×5×5 k-points. It has no spin polarisation. There is no zero-point, thermal, spin–orbit or added dispersion term.", "known_errors": "r²SCAN missed 10 measured activation energies of solutes in Cu and Al by 0.23 eV on average (at worst 0.56 too low). No other host was checked. The search can miss a lower form or path. A second one, with other random starts and twice the effort, moved 3 of 97 barriers by over 0.1 eV. VASP, on the same structures, came within 0.02 eV of 18 r²SCAN barriers of closed-shell defects in hosts with a gap, on average, and 0.11 at worst.", "migration_barrier_eV": {"r2SCAN": 2.67}, "r2SCAN_barrier_is_for_travel": "in all three dimensions", "highest_hop_in_which_the_guest_moves": {"top_over_the_lowest_form_eV": {"r2SCAN": 2.01}, "top_over_its_own_lower_end_in_r2SCAN_as_relaxed_eV": 1.66}, "directions": {"about": "These are r²SCAN's as relaxed, and those by extent count from form A. Directions and planes are in the conventional cell, and stand for their equivalents, which together may span more dimensions than one path does. All but the lowest had a lighter search, and so are upper bounds.", "r2SCAN_barriers_by_extent_of_travel_eV": {"in all three dimensions": 2.74}}, "path": {"about": "Structures and energies here are r²SCAN's as relaxed, before the final single points, and energies count from form A. A letter stands for all of a form's copies by symmetry, and a hop may be taken either way. Up to five of the lowest forms are listed, with those on the path. Other atoms than those named may lie well off their sites.", "forms": {"A": {"r2SCAN_energy_eV": 0.0, "is": "Nb between the sites, which leaves two sites empty, 3.8 Å apart. Nearest to the guest are 8 Si at 2.47 to 2.66 Å and 5 Co at 2.61 to 2.69 Å."}, "B": {"r2SCAN_energy_eV": 0.1, "is": "Nb 0.5 Å from a site of Si, with a site of Co empty 2.3 Å from its own, and a host atom on another element's site. Nearest to the guest are 2 Co at 2.48 Å, 4 Si at 2.55 to 2.58 Å and 3 Si at 2.90 to 3.03 Å."}, "C": {"r2SCAN_energy_eV": 0.4, "is": "Nb 0.9 Å from a site of Co, with a site of Co empty 3.8 Å from its own. Nearest to the guest are 4 Si at 2.40 to 2.47 Å and 4 Si at 2.70 to 2.86 Å."}, "D": {"r2SCAN_energy_eV": 0.44, "is": "Nb between the sites, which leaves two sites empty, 3.8 Å apart. Nearest to the guest are 8 Si at 2.43 to 2.52 Å and at least 4 Co at 2.65 to 2.67 Å."}, "E": {"r2SCAN_energy_eV": 0.68, "is": "Nb 0.6 Å from a site of Co, with a site of Co empty 3.8 Å from its own. Nearest to the guest are 6 Si at 2.48 to 2.56 Å and 2 Si at 2.78 Å."}, "F": {"r2SCAN_energy_eV": 1.92, "is": "Nb between the sites, which leaves two sites empty, 3.8 Å apart. Nearest to the guest are 8 Si at 2.40 to 2.62 Å and at least 4 Co at 2.66 to 2.79 Å."}}, "hops": [{"hop": 1, "between": ["A", "F"], "largest_moves": "Co by 2.5 Å", "r2SCAN_energies_along_it_eV": [0.0, 0.28, 1.32, 2.41, 2.74, 2.4, 1.99, 1.92], "is_the_highest": true}, {"hop": 2, "between": ["C", "A"], "largest_moves": "Nb by 1.7 Å", "r2SCAN_energies_along_it_eV": [0.4, 0.66, 1.03, 0.71, 0.19, 0.0]}, {"hop": 3, "between": ["E", "C"], "largest_moves": "Nb by 1.0 Å and Si by 0.9 Å", "r2SCAN_energies_along_it_eV": [0.68, 0.7, 0.85, 0.78, 0.64, 0.4]}, {"hop": 4, "between": ["E", "D"], "largest_moves": "Nb by 2.3 Å", "r2SCAN_energies_along_it_eV": [0.68, 0.72, 0.89, 1.31, 2.09, 1.46, 0.69, 0.44]}], "a_sequence_of_hops_that_repeats": [1, 1, 2, 3, 4, 4, 3, 2], "at_the_highest_saddle": "Nearest to the guest are 8 Si at 2.44 to 2.62 Å and 5 Co at 2.66 to 2.82 Å."}, "r2SCAN_as_relaxed_by_sites_in_the_supercell_eV": {"96": 2.74}, "structures": {"about": "The cells are the host's r²SCAN ones. The atoms are those within 4.5 Å of the guest, in Å from it, as r²SCAN relaxed them. The saddle needn't lie beside the lowest form.", "space_group": "Fm-3m (225)", "conventional_cell_ang": [[5.315, 0.0, 0.0], [0.0, 5.315, 0.0], [0.0, 0.0, 5.315]], "supercell_ang": [[0.0, -10.63, 0.0], [-10.63, 0.0, 0.0], [0.0, 0.0, -10.63]], "lowest_form": ["Nb 0.00 0.00 0.00", "Si 1.51 1.41 1.36", "Si -1.41 -1.51 1.36", "Si 1.49 -1.49 1.32", "Si -1.41 1.41 -1.51", "Si 1.47 1.40 -1.49", "Si -1.40 -1.47 -1.49", "Si 1.47 -1.47 -1.49", "Co 0.01 2.61 -0.01", "Co -2.61 -0.01 -0.01", "Si -1.55 1.55 1.50", "Co 0.03 -0.03 -2.68", "Co 2.69 -0.03 -0.06", "Co 0.03 -2.69 -0.06", "Si -1.27 1.27 3.84", "Si 1.39 1.28 3.93", "Si -1.28 -1.39 3.93", "Si -1.30 3.99 1.26", "Si -3.99 1.30 1.26", "Si 1.37 -1.37 3.94", "Si 1.38 3.98 1.26", "Si -3.98 -1.38 1.27", "Si -1.29 3.97 -1.41", "Si -3.97 1.29 -1.41", "Si 1.36 3.96 -1.38", "Si -3.96 -1.36 -1.38", "Si 4.04 1.29 1.25", "Si -1.30 -4.05 1.25", "Si -1.29 1.29 -4.06", "Si 4.06 -1.36 1.27", "Si 1.36 -4.06 1.27", "Si 4.05 1.30 -1.40", "Si -1.30 -4.05 -1.40", "Si 1.35 1.30 -4.07", "Si -1.30 -1.36 -4.07", "Si 1.37 -1.37 -4.05", "Si 4.04 -1.37 -1.40", "Si 1.37 -4.04 -1.40"], "highest_saddle": ["Nb 0.00 0.00 0.00", "Si 1.69 0.88 1.53", "Si -1.45 1.21 -1.55", "Si 1.54 1.18 -1.52", "Si -1.42 -1.57 1.33", "Si 1.51 -1.60 1.27", "Si -1.39 -1.57 -1.48", "Si 1.46 -1.57 -1.49", "Si -1.68 1.25 1.57", "Co -2.66 -0.14 -0.05", "Co 0.04 -0.17 -2.71", "Co 0.03 -2.76 -0.04", "Co 2.77 -0.21 -0.11", "Co 0.16 2.45 1.39", "Si -1.32 1.12 3.91", "Si -1.31 3.84 -1.44", "Si -1.50 3.85 1.28", "Si 1.41 3.85 -1.41", "Si -4.02 1.16 1.23", "Si 1.39 1.13 4.00", "Si -1.29 -1.51 3.91", "Si -3.99 1.16 -1.43", "Si 4.08 1.16 1.23", "Si 1.39 -1.47 3.92", "Si -1.31 1.14 -4.07", "Si -3.98 -1.52 1.25", "Si 1.37 1.16 -4.06", "Co 2.64 2.49 2.59", "Si -3.96 -1.49 -1.41", "Si 4.08 1.17 -1.43", "Si 1.59 4.01 1.24"]}, "warnings_in_any_run_including_those_set_aside": {"cutoff_below_recommended": "The cutoff of 420 eV is below the recommended 500 eV.", "neb_electronic_states": "The barrier may be based on energies from two different electronic states.", "neb_end_point": "The last end point is at least 0.317 eV higher than another geometry on the same side of the energy maximum, so the barrier from this end point is underestimated."}, "run_times": ["a stretch of the search, which is many r²SCAN relaxations and elastic bands, in our DFT code, 7 runs (95 atoms): 1,695 to 6,849 s each on 16 vCPUs (AMD EPYC).", "r²SCAN single point, at the higher cutoff and on the finer mesh, in our DFT code, 4 runs (95 atoms): 266 to 414 s each on 16 vCPUs (AMD EPYC)."]}